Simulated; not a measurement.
{"material": "amorphous Ge₃₁Se₅₂Te₁₇", "family": "infrared chalcogenide glasses", "design": {"base": "Se", "second": "Te", "second_percent": 17, "third": "Ge", "third_percent": 31, "fourth": null, "fourth_percent": 0}, "nominal_atomic_percent": {"Ge": 31.0, "Se": 52.0, "Te": 17.0}, "method": "One cell of this glass, which learned potentials quenched from the melt and DFT then relaxed. One cell's values scatter about the glass's. The melts were cooled under a load, which was chosen to bring six trial glasses near their measured densities. So fast a quench leaves more disorder than a real glass has, and the composition may really crystallise or unmix. VASP then calculated the cells in r²SCAN+rVV10 at one k-point, without spin. A cell counts as relaxed if no force is over 0.15 eV/Å. A learned potential proposes how the ions follow a strain or a field, and directions in which it slides are pinned. That can leave one cell's modulus a fifth too high. The moduli are Voigt's averages, an upper bound. Neighbours are counted within 0.4 Å of the sum of their covalent radii but not across four-membered rings, and their means are over the atoms. The mean bond length averages each kind of bond's median. The formation energy is from the elements' crystals and molecules, whose runs had their own cutoff and k-meshes, with no correction. The electrons' responses are plain r²SCAN's. The spectrum is of independent electrons on a finer mesh, with the empty bands raised by HSE06's shift. Tauc's line is fitted where α is 100,000 to 400,000 per cm. The index is at 1550 nm, from that spectrum alone. The index leaves out the defects' absorption, below the Tauc gap or under 0.25 eV in r²SCAN. A nearly gapless cell's index can be a fifth from the others'.", "check_against_measurements": {"summary": "Against measurements on chalcogenide films and glasses, this method's mean error, and its root-mean-square error in a change, were: density 3% low and 4% (32 cases, and 1 with no value); Young's modulus 14% low and 20% (32 cases); index 7% high and 11% (18 cases); dielectric constant κ 4% high and 24% (8 cases, and 2 with no value); Tauc gap 22% low and 29% (27 cases). Over amorphous materials of all sorts, they were 1% high and 2% for 50 bond lengths, and 1% high and 13% for 53 coordination numbers. Between like materials the Tauc gap did no better than predicting no change. There were too few cases to judge dielectric constant κ. No formation energy or thermal conductivity was compared.", "properties": {"density": {"bar": "met", "least_change_taken_as_resolved": "10%"}, "Young's modulus": {"bar": "missed, with an error in a change of 20%, against a bar of 13% and 44% for predicting no change", "least_change_taken_as_resolved": "22%"}, "refractive index": {"bar": "missed, with an error in a change of 11%, against a bar of 3.5% and 22% for predicting no change", "least_change_taken_as_resolved": "13%"}, "mean bond length": {"bar": "missed, with an error in a change of 2.7% among films, against a bar of 2% and 22% for predicting no change", "least_change_taken_as_resolved": "4%"}, "mean coordination number": {"bar": "missed, with an error in a change of 13% (15% among films), against a bar of 10% and 69% for predicting no change", "least_change_taken_as_resolved": "17%"}}, "failed": {"Tauc gap, between like materials": "an error in a change of 29%, against a bar of 9% and 24% for predicting no change"}}, "atoms_in_the_cell": {"Ge": 31, "Se": 52, "Te": 17}, "density_g_per_cm3": 4.376, "youngs_modulus_gpa": 14.564, "mean_coordination": 2.64, "mean_bond_length_angstrom": 2.44, "formation_energy_ev_per_atom": -0.145, "static_dielectric_constant": 9.646, "refractive_index": 2.688, "tauc_gap_ev": 1.222, "bulk_modulus_gpa": 11.913, "shear_modulus_gpa": 5.618, "electronic_dielectric_constant": 6.862, "hse06_gap_between_levels_at_gamma_ev": 1.394, "failures": [], "structure_from_the_learned_potential": {"cubic_cell_side_angstrom": 14.767, "positions_angstrom": {"Ge": [[0.71, 12.699, 4.29], [2.914, 1.023, 5.388], [4.733, 2.448, 3.398], [0.78, 11.748, 12.159], [10.27, 5.302, 6.899], [9.402, 13.341, 0.008], [6.867, 11.45, 8.186], [13.403, 3.884, 5.812], [5.647, 9.934, 2.741], [12.679, 13.447, 6.93], [11.635, 5.627, 12.929], [14.722, 1.504, 7.158], [12.14, 5.672, 1.903], [1.398, 12.72, 0.744], [8.435, 13.27, 11.117], [7.506, 7.888, 0.401], [0.157, 9.345, 9.538], [9.929, 10.14, 1.781], [0.387, 5.414, 0.291], [2.637, 0.172, 12.911], [7.984, 1.316, 1.981], [14.12, 6.698, 3.28], [7.138, 12.661, 2.58], [9.686, 13.586, 7.691], [2.06, 6.232, 10.1], [7.064, 4.733, 2.163], [3.195, 9.226, 11.417], [11.773, 8.307, 8.433], [12.286, 2.734, 13.978], [2.023, 3.117, 12.326], [4.923, 12.626, 10.911]], "Se": [[5.179, 4.757, 3.602], [7.156, 12.646, 0.247], [1.535, 9.719, 13.081], [14.45, 12.927, 13.844], [2.239, 2.124, 7.364], [4.086, 1.872, 12.181], [13.959, 11.335, 10.51], [13.091, 4.074, 11.983], [13.773, 9.255, 7.495], [13.983, 1.704, 4.901], [1.506, 3.929, 10.184], [13.315, 12.144, 5.084], [9.267, 9.305, 14.442], [11.358, 12.004, 8.295], [8.051, 6.874, 2.479], [4.757, 8.386, 4.271], [5.097, 13.007, 8.6], [14.704, 7.229, 10.605], [10.279, 12.952, 12.627], [7.227, 6.401, 13.38], [5.679, 1.554, 1.343], [5.287, 1.18, 5.322], [2.445, 13.469, 5.69], [10.925, 12.288, 1.542], [1.573, 10.494, 3.926], [3.643, 6.949, 11.757], [7.969, 12.552, 6.396], [6.391, 14.104, 12.089], [10.982, 0.228, 6.299], [13.472, 9.021, 3.679], [2.4, 4.632, 14.068], [13.398, 3.212, 8.093], [11.883, 5.943, 8.494], [11.304, 4.506, 4.878], [5.405, 9.01, 0.593], [14.425, 14.232, 8.296], [9.417, 0.946, 0.13], [8.949, 0.153, 9.502], [8.726, 3.274, 3.056], [0.563, 1.31, 12.864], [2.452, 9.868, 9.249], [4.881, 12.173, 3.08], [2.404, 2.104, 3.339], [5.899, 9.334, 7.793], [8.022, 10.508, 3.368], [11.683, 8.935, 10.768], [8.239, 14.427, 3.664], [3.423, 13.781, 0.029], [0.261, 13.987, 2.364], [10.318, 4.286, 14.287], [13.782, 3.708, 1.209], [2.51, 13.28, 11.086]], "Te": [[3.336, 6.526, 7.803], [6.458, 5.569, 10.197], [8.435, 3.672, 10.212], [4.052, 9.974, 6.106], [1.684, 6.758, 2.063], [6.333, 4.17, 14.496], [8.552, 10.92, 10.082], [8.396, 7.02, 6.568], [5.444, 10.307, 11.886], [10.008, 7.223, 11.607], [1.804, 10.211, 1.343], [0.339, 5.745, 5.518], [8.983, 3.155, 7.605], [11.037, 8.341, 3.346], [13.209, 7.164, 14.466], [9.881, 9.317, 6.965], [4.966, 4.407, 8.155]]}}, "structure_relaxed_by_dft": {"cubic_cell_side_angstrom": 14.791, "positions_angstrom": {"Ge": [[0.919, 12.703, 4.159], [3.018, 0.98, 5.564], [4.92, 2.412, 3.612], [0.35, 11.981, 12.078], [10.141, 5.011, 6.908], [9.582, 13.309, 14.73], [6.797, 11.831, 8.427], [13.469, 3.849, 5.834], [5.852, 9.802, 2.824], [12.741, 13.328, 6.676], [11.496, 5.612, 13.07], [14.74, 1.382, 7.17], [12.255, 5.637, 1.934], [1.328, 12.843, 0.546], [8.891, 13.429, 11.139], [7.741, 7.699, 0.467], [14.661, 9.423, 9.639], [10.1, 10.106, 1.8], [0.429, 5.453, 0.22], [2.296, 0.136, 12.547], [8.075, 1.193, 1.985], [14.249, 6.639, 3.286], [7.28, 12.552, 2.499], [9.8, 13.592, 7.531], [1.988, 6.553, 10.275], [7.298, 4.628, 2.27], [3.102, 9.655, 11.442], [11.579, 8.051, 8.525], [12.257, 2.714, 14.047], [1.945, 3.194, 12.169], [4.93, 13.426, 11.349]], "Se": [[5.531, 4.687, 3.853], [7.326, 12.582, 0.158], [1.227, 9.948, 12.962], [14.202, 13.114, 13.913], [2.224, 2.034, 7.533], [3.847, 1.762, 11.807], [13.49, 11.316, 10.538], [12.898, 4.062, 12.025], [13.531, 9.083, 7.572], [14.136, 1.696, 4.877], [1.383, 4.257, 10.159], [13.623, 11.935, 4.996], [9.487, 9.146, 14.487], [11.338, 11.819, 7.887], [8.458, 6.688, 2.488], [4.927, 8.41, 4.496], [5.212, 13.476, 8.896], [14.556, 7.316, 10.73], [10.678, 12.92, 12.687], [7.296, 6.209, 13.485], [5.729, 1.492, 1.495], [5.402, 1.089, 5.527], [2.425, 13.475, 5.817], [11.001, 12.291, 1.58], [1.988, 10.646, 3.648], [3.538, 7.354, 11.921], [7.84, 12.77, 6.484], [7.081, 14.425, 12.195], [11.091, 0.143, 6.048], [13.8, 9.013, 3.472], [2.411, 4.662, 13.946], [13.379, 3.092, 8.089], [11.645, 5.671, 8.63], [11.399, 4.553, 4.885], [5.642, 8.822, 0.693], [14.34, 14.107, 8.228], [9.525, 0.89, 0.132], [9.722, 0.148, 9.488], [8.936, 3.084, 3.087], [0.355, 1.525, 12.75], [2.142, 10.03, 9.233], [5.02, 12.035, 3.012], [2.562, 2.223, 3.585], [5.853, 9.661, 8.055], [8.178, 10.458, 3.439], [11.42, 8.741, 10.83], [8.324, 14.323, 3.641], [3.256, 13.933, 14.462], [0.536, 14.157, 2.353], [10.332, 4.256, 14.571], [13.869, 3.749, 1.224], [1.931, 13.266, 10.86]], "Te": [[3.245, 6.973, 7.995], [6.347, 5.191, 10.123], [7.691, 2.846, 9.737], [4.251, 10.194, 6.162], [1.771, 6.725, 2.008], [6.335, 4.071, 14.705], [8.59, 11.085, 10.144], [8.232, 6.694, 6.653], [5.278, 10.808, 12.012], [9.742, 7.03, 11.697], [1.76, 10.311, 1.039], [0.373, 5.743, 5.588], [8.569, 2.952, 7.118], [11.296, 8.958, 3.825], [13.199, 7.178, 14.498], [9.681, 9.011, 7.005], [4.594, 4.629, 8.032]]}}, "run_times": ["melt and quench on a learned NEP in LAMMPS, and an anneal on PET-MAD-S 1.6, 6 runs (100 atoms): 900 to 1,149 s each on 4 vCPUs (AMD EPYC).", "r²SCAN+rVV10 relaxation in VASP, 6 runs (100 atoms): 387 to 1,464 s each on 16 vCPUs (AMD EPYC, Intel Xeon).", "r²SCAN response to a field in VASP, 4 runs (100 atoms): 1,895 to 2,619 s each on 16 vCPUs (AMD EPYC, Intel Xeon).", "r²SCAN+rVV10 force constants in VASP, 4 runs (100 atoms): 375 to 972 s each on 16 vCPUs (AMD EPYC, Intel Xeon).", "r²SCAN+rVV10 elastic constants in VASP, 6 runs (100 atoms): 703 to 1,572 s each on 16 vCPUs (AMD EPYC, Intel Xeon).", "HSE06 levels in VASP, 4 runs (100 atoms): 200 to 372 s each on 16 vCPUs (AMD EPYC, Intel Xeon).", "r²SCAN optical spectrum in VASP, 4 runs (100 atoms): 426 to 1,044 s each on 16 vCPUs (AMD EPYC, Intel Xeon)."]}